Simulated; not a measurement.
{"formula": "Ba2MgAu4Sb3", "space_group": "P-4m2", "property": "orbital make-up of the electronic states", "method": {"name": "r²SCAN+rVV10, with Löwdin's projections of the states", "program": "our DFT code", "known_error": "In our tests on 61 crystals, our DFT code and VASP agreed within 0.05 eV on a centre and 1 point on a share nine times in ten, but another choice of orbitals often changes a share by 10 to 60% of itself, and typically moves a centre by 0.1 eV, or by 0.3 for an early metal's d and 0.7 for a metal's p."}, "notes": ["Our DFT code projects the states on free atoms' orbitals, made orthogonal by Löwdin's method, and our own script averages over energy, so counts and shares are approximate.", "A shell's centre is the mean energy of the middle 80% of its filled states, over all its element's atoms, and its marks are the means around their 10% and 90% points. Its count includes its share of the bonds, so a formally empty shell has one too.", "Energies are from the Fermi level, and states are counted down to −12 eV, or −17 for Ba 5p, Sb 5s and Sb 5p. A shell may have gaps between its marks, so its centre is a mean and needn't be a level. Weight in a distant band can pull a mark far out, and the centre too.", "Densities of states are of both spins, and are converged to about 5%, except beside narrow peaks and in dips. Those at the Fermi level are averaged over about 0.1 eV, so beside a steep edge they take in its tail.", "The rest of the states lies in shells that aren't named, such as most elements' outer s, or in no orbital, as between the atoms. Most metals' empty p shells aren't projected on, so their neighbours' counts and shares take in part of that weight.", "The empty d shell of Ba is projected on for the shares, and not for the counts.", "The d shell of Ba is wide enough to take in part of the neighbours' states, so its weight at the Fermi level can be too high.", "These states are calculated without spin–orbit coupling, which would split Au 5d, Ba 5p and Sb 5p."], "values": {"filled_shells": {"Ba 5p": {"electrons_per_atom": 6.0, "centre_eV": -13.82, "lower_mark_eV": -14.0, "upper_mark_eV": -13.2}, "Au 5d": {"electrons_per_atom": 9.7, "centre_eV": -5.01, "lower_mark_eV": -6.0, "upper_mark_eV": -3.5}, "Sb 5s": {"electrons_per_atom": 1.8, "centre_eV": -9.82, "lower_mark_eV": -11.0, "upper_mark_eV": -3.5}, "Sb 5p": {"electrons_per_atom": 4.1, "centre_eV": -3.41, "lower_mark_eV": -6.4, "upper_mark_eV": -0.8}}, "states_at_the_fermi_level_per_eV_per_atom": 0.33, "mean_states_per_eV_per_atom_in_ranges_from_the_fermi_level": {"−1.5 to 0 eV": 0.38, "−0.3 to 0 eV": 0.38, "0 to 0.3 eV": 0.33, "0 to 1.5 eV": 0.3}, "shares_at_the_fermi_level_percent": {"Sb 5p": 29, "Ba 5d": 28, "Au 5d": 9, "Sb 5s": 1, "the rest": 32}, "states_at_the_fermi_level_per_eV_per_atom_of_its_element": {"Ba 5d": 0.45, "Au 5d": 0.078, "Sb 5s": 0.016, "Sb 5p": 0.32}}, "structure": {"cell": {"a": 4.747, "c": 11.381}, "sites": [["Ba", "2g", 0, 0.5, 0.2644], ["Mg", "1a", 0, 0, 0], ["Au", "1c", 0.5, 0.5, 0.5], ["Au", "1d", 0, 0, 0.5], ["Au", "2g", 0, 0.5, 0.8723], ["Sb", "1b", 0.5, 0.5, 0], ["Sb", "2g", 0, 0.5, 0.6321]], "relaxed_in": "r²SCAN+rVV10", "starting_structure": "a calculated one from the Alexandria database"}, "ground_state": {"method": "r²SCAN+rVV10", "program": "our DFT code", "energy_above_hull_meV_per_atom": 91, "magnetic_order": "none"}, "notes_on_the_results": {"notes": ["Within 1.5 eV of the Fermi level the density of states, per eV and atom and averaged over about 0.1 eV, is highest (0.55) at the lower end of that range. Within 1.5 eV of the Fermi level it is lowest (0.23) at +1.15 eV."]}, "run_times": {"this_property": ["Our DFT code, r²SCAN+rVV10 single point with density of states, 2 runs (10 atoms, 192 k-points, 1,176-point k-mesh for the density of states): 27 to 59 s each on 16 vCPUs.", "Of these, the runs added for the analysis of the shells (methods run: r²SCAN+rVV10) used 16 vCPU-minutes.", "Of these, the runs added for the analysis of the Fermi level (methods run: r²SCAN+rVV10) used 7.2 vCPU-minutes.", "A calculation may also rest on runs that weren't added for it."]}}